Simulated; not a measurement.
{"formula": "AgMg2InSe4", "space_group": "I-42m", "property": "point defect", "of": {"defect": "Se vacancy"}, "method": {"name": "r²SCAN+rVV10 supercell at one k-point, searched from several starting structures in PBEsol, corrected for its size, and set against HSE06's band edges", "program": "VASP 6.6.1, with our DFT code for the band edges and the permittivity, and pydefect 0.10.1 for the correction", "known_error": "Seven anion vacancies' levels were 0.6 eV from measured ones on average; formation energies were 0.5 eV off for Schottky and Frenkel pairs, nearly all in halides, and a like calculation of neutral oxygen vacancies was 0.8 eV off."}, "notes": ["Charges from +2 to 0 were calculated, in a supercell of 48 atoms whose images lie 11.2 Å apart. There, at one mean-value k-point, away from Γ, VASP relaxed seven defect structures with PBEsol, and then, with r²SCAN+rVV10, the best at each charge that the defect held. A relaxation stops, often at its first step in the second functional, once it is predicted to gain under 4 meV more in the first or 8 meV in the second, and that gain is counted. One that runs out of steps may have up to 50 meV left. The size correction (after Kumagai and Oba) uses a static permittivity of 8.0 to 8.3 by axis.", "Only the nearest neighbours are listed, so longer bonds may be left out.", "The remaining notes are on the crystal's structure and ground state.", "r²SCAN+rVV10 puts Cu's and Ag's filled d levels too high, so such a compound's gap is typically 0.6 to 1.1 eV too narrow, and can close."], "caution": "Some of these results are doubtful; see the notes after them.", "values": {"host_band_gap_eV": 2.21, "stable_charges": [2, 0], "further_charges_may_be_stable": true, "transition_levels": [{"charges": "+2/0", "above_valence_band_eV": 0.78, "below_conduction_band_eV": 1.43}], "formation_energy_with_fermi_level_at_valence_band_top_eV": {"+2": 0.82, "0": 2.38}, "formation_energy_with_fermi_level_in_mid_gap_eV": 2.38, "growth_for_these_energies": {"favours_the_defect": "most", "chemical_potentials_from_elements_at_0_K_eV": {"Se": -0.54}, "in_equilibrium_with": ["the phases into which the crystal would decompose, in its place", "elemental Ag", "solid MgSe from the Materials Project", "solid MgIn₂Se₄ from the Materials Project"]}, "opposite_growth": {"chemical_potentials_from_elements_at_0_K_eV": {"Se": -0.07}, "in_equilibrium_with": ["the phases into which the crystal would decompose, in its place", "solid AgInSe₂ from the Materials Project", "solid MgSe₂ from the Materials Project"], "adds_to_formation_energy_eV": 0.47}}, "structure": {"cell": {"a": 6.051, "c": 11.708}, "sites": [["Ag", "2a", 0, 0, 0], ["Mg", "4d", 0, 0.5, 0.25], ["In", "2b", 0, 0, 0.5], ["Se", "8i", 0.2457, 0.2457, 0.371]], "relaxed_in": "r²SCAN+rVV10", "starting_structure": "a calculated one from the Alexandria database"}, "ground_state": {"method": "r²SCAN+rVV10", "program": "our DFT code", "energy_above_hull_meV_per_atom": 17, "magnetic_order": "none"}, "notes_on_the_results": {"notes": ["Aligned by the mean electrostatic potential, HSE06's valence-band top lies 0.37 eV below r²SCAN+rVV10's, and its conduction-band bottom 0.17 eV above r²SCAN+rVV10's, whose gap is 1.67 eV with the supercell's settings. Unless it is said below, a deep level stays put while those edges move, so its depth changes by that edge's shift.", "The level (+2/0) takes more than one electron at once (negative U), and there the charge +1 lies 0.14 eV higher with its electron self-trapped (and its self-interaction taken out).", "At a charge of +2, its 2 nearest Mg (at first 2.57 Å away) move about 0.75 Å outwards, its nearest In (at first 2.59 Å away) moves about 0.75 Å outwards, and its nearest Ag (at first 2.65 Å away) moves about 0.65 Å outwards. At a charge of 0, one Ag atom nearby moves 1.0 Å towards the site, and then has 1 In at 2.81 Å, 3 Se at 2.87 to 2.94 Å and 2 Mg at 3.35 to 3.40 Å.", "These energies put the crystal 17 meV per atom above its competing phases of other formulas, which is within the functional's error, so it is taken as level with them, which narrows the chemical potentials' range or fixes them.", "The following capture's numbers are only for information, and aren't settled, since one of its two states is never stable. At a charge of +1 the defect can capture a hole from the valence-band top, which frees 0.92 eV. The atoms then move, by 10.9 amu^½ Å in mass-weighted distance, and give 0.83 eV to phonons, so the emission peaks at 0.08 eV. Of that relaxation, 0.10 eV is the correction for the cell's size, mostly for the ions' polarisation beyond it. The motion and its forces are only those within the cell. By the forces that set off that motion, the phonons' mean energy is 13 meV, and so the Huang–Rhys factor is 66. That makes the band 0.24 eV wide at half its height in the cold, and 0.49 eV at 300 K. The two states' parabolas cross 0.00 eV up, which is the classical barrier to capture without light. Any error in HSE06's gap passes into these energies. This capture is at the level (+2/+1), 0.92 eV above the valence-band top and 1.30 eV below the conduction-band bottom. That isn't among the levels above, since the state at a charge of +1 misses being stable by 0.14 eV where it comes nearest. In that state the electron traps itself. 36% of its orbital is on one In, with 36% in all on three Se nearby. The In's 3 bonds to Se, of 2.52 Å, lengthen by between 0.11 and 0.13 Å. The In moves 0.94 Å relative to those neighbours.", "No run was made at a negative charge, since the search stops where PBEsol shows no level of the defect's own for more electrons, so such a state isn't ruled out.", "With the Fermi level at the valence-band top, the formation energy is 1.74 eV at a charge of +1. By these runs that charge is never stable."]}, "run_times": {"this_property": ["Our DFT code, r²SCAN single point, 2 runs (8 atoms): 8 s (75 k-points) and 13 s (200 k-points) on 4 vCPUs (AMD EPYC).", "Our DFT code, r²SCAN single point with band energies, 3 runs (8 atoms): from 8 s (75 k-points, bands at 3 k-points) to 15 s (75 k-points, bands at 49 k-points) on 4 vCPUs (AMD EPYC), summing to 34 s.", "Our DFT code, HSE06 single point (8 atoms, 75 k-points): 34 s on 16 vCPUs (AMD EPYC).", "Our DFT code, r²SCAN DFPT Γ-point phonons, permittivity and Born charges with their ground state (8 atoms, 75 k-points, further k-points of its own for the field's response): 42 s on 16 vCPUs (AMD EPYC).", "pydefect, finite-size charge corrections, 9 runs: 2 to 3 s each on 4 vCPUs, summing to 20 s.", "Its runs, timed or not, include those on the perfect crystal, and any on an element, but not those behind its hull of competing phases."]}}